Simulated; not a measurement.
{"formula": "Ag2(O2)F3", "space_group": "P-1", "property": "magnetic ground state among collinear orders", "method": {"name": "r²SCAN", "program": "dft", "known_error": "On oxides and halides that come out as metals without a U in our tests, it told rightly whether a magnet has a net moment or is an antiferromagnet in 25 of 44, and gave moments to 32 of 38 that have no magnetic order. Its competing phases and elements may have used one too. Put on one zero, their energies agreed within 0.13 meV per atom in nine of ten, but about one magnetic run in fifty ended in another state."}, "notes": ["The moments are spins alone, and a site's is that within a sphere whose radius is about 0.4 of its atom's shortest bond.", "A label such as F1 counts that element's sites, in the structure's order.", "r²SCAN can give a metal moments that are too large, or that the real one lacks, and can choose the wrong order."], "caution": "Some of these results are doubtful; see the notes after them.", "structure": {"cell": {"a": 3.689, "b": 5.72, "c": 4.777, "alpha": 76.64, "beta": 83.76, "gamma": 84.52}, "sites": [["Ag", "2i", 0.331, 0.2935, 0.8474], ["O", "2i", 0.4013, 0.9382, 0.4577], ["F", "1a", 0, 0, 0], ["F", "2i", 0.2387, 0.4649, 0.2423]], "relaxed_in": "r²SCAN", "starting_structure": "a calculated one from the Alexandria database"}, "values": {"magnetic_order": "antiferromagnetic", "kind_of_order_is_decided_in_this_method": false, "net_moment_μB_per_formula_unit": 0.0, "site_moments_μB": {"Ag": [0.16, -0.16], "O": [0.47, -0.47], "F1": [0.1, -0.1], "F2": [0.06, -0.06]}, "list_of_orders": [{"order": "the ground state's order (spins opposed in all of the O–O pairs at 3.01 Å, all at 4.22 Å and all at 4.93 Å)", "energy_meV_per_magnetic_atom": -2.5}, {"order": "spins opposed in all of the O–O pairs at 3.01 Å, all at 4.22 Å and none at 4.93 Å", "energy_meV_per_magnetic_atom": -0.1}, {"order": "parallel spins", "energy_meV_per_magnetic_atom": 0}, {"order": "spins opposed in none of the O–O pairs at 3.01 Å, none at 4.22 Å and all at 4.93 Å", "energy_meV_per_magnetic_atom": 2.4}]}, "ground_state": {"method": "r²SCAN", "program": "dft", "energy_above_hull_meV_per_atom": 77}, "notes_on_the_results": {"notes": ["By their coarse meshes of k-points, the list's energies can be several meV off.", "The magnetic order is undecided, since the lowest states are too close to rank with confidence. One of them has a net moment of 1.0 μB per formula unit, and the values are for another. Spins are parallel out to 1.22 Å, and opposed in all of the O–O pairs at 2.98 Å and in all at 3.69 Å. The spins form alternating (−1 1 1) layers, 2.5 Å apart. The pairs that F bridges at over 140° are Ag–F–Ag at 4.23 Å (180°), all parallel.", "This is the lowest state found from 21 collinear starts. The list's distances and energies, per O, are from rougher runs with fewer k-points, on the structure relaxed from parallel spins. With the two compared states relaxed and with the full k-points, this state lies 2.8 meV per O below parallel spins. The list leaves out further states, from +21 up.", "The crystal's O₂ or O₃ groups have unpaired electrons, which r²SCAN spreads into a band. The superoxides of K, Rb and Cs are really insulators (Kováčik et al., 2012, arXiv:1206.1423), and this crystal may well be one too."]}}